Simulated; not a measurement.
{"subject": "InP with Bi on 3.12% of the P sites (6.1×10²⁰ cm⁻³)", "series": ["Dopants on 3.12% of the P sites of InP (6.1×10²⁰ cm⁻³)", "Bi on P in InP"], "host": {"name": "InP", "space_group": "F-43m", "conventional_vectors_ang": {"a": [5.886, 0.0, 0.0], "b": [0.0, 5.886, 0.0], "c": [0.0, 0.0, 5.886]}, "about": "Its lattice was relaxed beforehand in our DFT code, with r²SCAN+rVV10.", "conduction_edge_at": "Γ", "valence_edge_at": "Γ"}, "cell": {"about": "One neutral dopant in a periodic cell with the undoped lattice, so the dopants form an ordered array, all of them substitutional, with no pairs, clusters or compensating defects. It doesn't show whether so much can be dissolved, or how much of it would be active in a real sample. In particular, one neutral dopant can't form a negative DX centre by taking another's electron.", "formula": "In32P31Bi", "nearest_dopants_apart_ang": 11.8, "vectors_ang": [[11.771, 0.0, 0.0], [0.0, 11.771, 0.0], [0.0, 0.0, 11.771]]}, "structure": {"method": "r²SCAN in VASP 6.6.1 (our patched build), on a k-mesh of 3×3×3, through Γ, with our own optimiser. PBEsol first relaxed 6 starts with no symmetry in a cell of 64 atoms: the dopant on its site, with its neighbours moved out or in, with a bond broken in either of two ways, and shaken. r²SCAN then relaxed the lowest few there, each with the symmetry that it nearly had, and the best once more with no symmetry and a bond stretched. A form with less symmetry is taken only if it's lower by about 0.03 eV. In r²SCAN, a dopant whose valence differs from the replaced atom's began with a moment, and unless one is given lost it, or was lower without it. A hybrid's own relaxation, which wasn't run, might trap a carrier that this leaves free.", "site": "P site, beside 4 In", "point_group": "-43m", "keeps_the_site's_symmetry": true, "dopant's_move_ang": 0.0, "bonds_ang": ["In 2.784", "In 2.784", "In 2.784", "In 2.784"], "the_replaced_atom's_bonds_ang": ["In 2.549", "In 2.549", "In 2.549", "In 2.549"], "atoms_near_the_dopant_ang": ["Bi 0.000 0.000 0.000", "In -1.607 -1.607 -1.607", "In -1.607 1.608 1.608", "In 1.608 -1.607 1.608", "In 1.608 1.608 -1.607"]}, "lattice_strain": {"method": "r²SCAN in VASP 6.6.1 (our patched build): the doped cell's stress, less the undoped cell's and corrected for the plane waves' cutoff and the forces left on its atoms, over the host's stiffness. This is the strain that would free the cell, to first order, averaged over the dopant's orientations. It includes the free carriers' own effect. The bands below are at the undoped lattice, and the gap's further change is the undoped host's under this strain, in r²SCAN.", "known_error": "Against measured lattices, for 17 dopants in Si, Ge, diamond, GaAs, GaSb and two oxides, the median error in the strain over the dopants' density was 0.25 Å³, or 9%, with every sign right, which passed our check. In those oxides, Nb's in SrTiO₃ was 1% too large, and Sn's in In₂O₃ 37% too small. It has no layered host.", "mean_linear_strain_percent": 0.414, "linear_strain_over_the_dopants'_density_ang3": 6.76, "gap's_further_change_eV": -0.073}, "bands": {"method": "Each method is a self-consistent run in VASP 6.6.1 (our patched build) on the structure above, with a Gaussian smearing of 0.08 eV and no spin–orbit coupling. Our own script unfolds its orbitals by projecting them on the host's Bloch states. A doped cell's band edge is where most of the weight of the host's edge state has gone, so the dopant's own states may lie in the gap beyond it. Where the dopant splits degenerate states, an edge or valley is the mean of those that fold onto one k-point of the cell. Changes are from the same cell with no dopant, and an edge's own shift is against the mean potential at the cores of the host's atoms beyond the dopant's neighbours. A share on an atom is that of the weight within all the atoms' spheres. Carriers count as free where over half of their orbital (or 35%, if that gives a whole number of them) lies on the host's few states nearest the edge, or nearly all on its nearest dozen, and the edge itself holds some. Two filled orbitals that share one such state evenly count as one. The plane waves reach 330 eV, with the PAW files Bi_d_GW, In_d_GW and P_GW. The array folds host states near the conduction edge onto each other, and the dopant's self-consistent potential mixes them. The scattering potential is the root-mean-square matrix element between those that first become nearly level, about 0.90 eV from the edge and 0.93 Å⁻¹ apart, times the cell's volume. Where a second band is nearly level at the same wavevector, the mean includes the element with it too, which may be zero by symmetry. In the Born approximation the rate of scattering between them goes as its square. It isn't a mobility, and says nothing of scattering between other states. It's left out where the dopant mixes them strongly with further levels. Levels are from the doped cell's valence edge, and their ranges are over the k-points that were run. The dopant's own are the states with over a quarter of their weight on it, within the energies that were looked at.", "known_error": "For 11 isovalent dopants in tetrahedral hosts and In₂O₃, HSE06's change of gap, with the lattice free, always had the measured sign, and a median error of 0.02 eV, or 18% (15 to 34% in the meta-GGAs). It missed our check on the differences between one host's dopants. In our tests on F in ZnO and Al in Si, a cutoff of 620 eV with finer grids moved the meta-GGAs' change of gap, Fermi level and mass by at most 1%. For Al in 54 atoms of Si, a finer k-mesh moved HSE06's by 3%, 1% and under 1%. The array's shape matters. For 147 dopants in two shapes of cell, scaled to one concentration, r²SCAN's change of gap differed by a median of 0.012 eV (28% of it), and for one in ten by over 0.04 eV, or more than its own size. ", "HSE06, a screened hybrid": {"k_mesh": "2×2×2, shifted off Γ", "spin": "It was run without spin.", "outcome": "It gives no free carriers.", "undoped_gap_eV": 1.393, "gap_change_eV": -0.112, "conduction_edge": {"shift_eV": 0.012, "weight_kept_percent": 97, "on_the_dopant_percent": 0.9}, "valence_edge": {"shift_eV": 0.125, "weight_kept_percent": 88, "on_the_dopant_percent": 10.0, "split_between": [{"shift_eV": -0.59, "weight_percent": 11}, {"shift_eV": 0.125, "weight_percent": 88}]}, "gap_between_the_cell's_filled_and_empty_bands_at_the_k_points_run_eV": 1.281, "conduction_band_at_the_level_that_one_electron_for_each_dopant_would_reach": {"slope_over_the_undoped_band's": 1.01, "at_each_pair_of_k_points": [1.01, 1.01, 1.01, 1.0], "with_only_the_seven_nearest_put_down_to_the_array": 1.01, "with_the_array's_own_slowing": 0.98, "weight_kept_percent": 97, "on_the_dopant_percent": 0.8, "mostly_in_its_shell": "s", "on_the_replaced_atom_when_undoped_percent": 1.3}, "scattering_potential_for_electrons_eV_ang3": 60.0, "dopant's_own_levels": [{"shell": "p", "lies": "in the valence band", "mean_eV": -0.75, "range_eV": [-0.75, -0.75], "filled_percent": 100, "on_the_dopant_percent": 26}], "energies_looked_at_eV": [-1.1, 4.8]}, "r²SCAN, a meta-GGA": {"k_mesh": "6×6×6, shifted off Γ", "spin": "It was run without spin.", "outcome": "It gives no free carriers.", "gap_change_eV": -0.102, "conduction_edge": {"shift_eV": 0.012, "weight_kept_percent": 97, "on_the_dopant_percent": 0.8}, "valence_edge": {"shift_eV": 0.114, "weight_kept_percent": 88, "on_the_dopant_percent": 9.5, "split_between": [{"shift_eV": -0.574, "weight_percent": 10}, {"shift_eV": 0.114, "weight_percent": 88}]}, "gap_between_the_cell's_filled_and_empty_bands_at_the_k_points_run_eV": 0.973, "conduction_band_at_the_level_that_one_electron_for_each_dopant_would_reach": {"slope_over_the_undoped_band's": 1.01, "at_each_pair_of_k_points": [1.01, 1.01, 1.01, 1.0], "with_only_the_seven_nearest_put_down_to_the_array": 1.01, "with_the_array's_own_slowing": 0.97, "weight_kept_percent": 97, "on_the_dopant_percent": 0.7, "mostly_in_its_shell": "s", "on_the_replaced_atom_when_undoped_percent": 1.2}, "scattering_potential_for_electrons_eV_ang3": 60.0}, "TASK, a meta-GGA made for band gaps": {"k_mesh": "6×6×6, shifted off Γ", "spin": "It was run without spin.", "outcome": "It gives no free carriers.", "gap_change_eV": -0.13, "conduction_edge": {"shift_eV": 0.001, "weight_kept_percent": 96, "on_the_dopant_percent": 0.8}, "valence_edge": {"shift_eV": 0.131, "weight_kept_percent": 88, "on_the_dopant_percent": 10.0, "split_between": [{"shift_eV": -0.593, "weight_percent": 11}, {"shift_eV": 0.131, "weight_percent": 88}]}, "gap_between_the_cell's_filled_and_empty_bands_at_the_k_points_run_eV": 1.684, "conduction_band_at_the_level_that_one_electron_for_each_dopant_would_reach": {"slope_over_the_undoped_band's": 1.01, "at_each_pair_of_k_points": [1.01, 1.01, 1.01, 1.01], "with_only_the_seven_nearest_put_down_to_the_array": 1.01, "with_the_array's_own_slowing": 0.97, "weight_kept_percent": 97, "on_the_dopant_percent": 1.0, "mostly_in_its_shell": "s", "on_the_replaced_atom_when_undoped_percent": 1.4}, "scattering_potential_for_electrons_eV_ang3": 63.0}, "LAK, a meta-GGA made for gaps and bonding": {"k_mesh": "6×6×6, shifted off Γ", "spin": "It was run without spin.", "outcome": "It gives no free carriers.", "gap_change_eV": -0.143, "conduction_edge": {"shift_eV": 0.006, "weight_kept_percent": 97, "on_the_dopant_percent": 0.8}, "valence_edge": {"shift_eV": 0.15, "weight_kept_percent": 83, "on_the_dopant_percent": 12.0, "split_between": [{"shift_eV": -0.487, "weight_percent": 16}, {"shift_eV": 0.15, "weight_percent": 83}]}, "gap_between_the_cell's_filled_and_empty_bands_at_the_k_points_run_eV": 1.455, "conduction_band_at_the_level_that_one_electron_for_each_dopant_would_reach": {"slope_over_the_undoped_band's": 1.01, "at_each_pair_of_k_points": [1.01, 1.01, 1.01, 1.01], "with_only_the_seven_nearest_put_down_to_the_array": 1.01, "with_the_array's_own_slowing": 0.96, "weight_kept_percent": 96, "on_the_dopant_percent": 0.7, "mostly_in_its_shell": "s", "on_the_replaced_atom_when_undoped_percent": 1.3}, "scattering_potential_for_electrons_eV_ang3": 54.0}, "agreement": "The methods agree on the number of free carriers. At the undoped lattice the gap narrows in HSE06, r²SCAN, TASK and LAK."}, "run_times": ["PBEsol relaxation of a doped cell in VASP, 6 runs (64 atoms): 183 to 421 s each on 8 vCPUs (AMD EPYC, Intel Xeon).", "r²SCAN relaxation of a doped cell in VASP (64 atoms): 1,067 s on 16 vCPUs (AMD EPYC).", "r²SCAN relaxation of a doped cell in VASP (64 atoms): 2,063 s on 32 vCPUs (Intel Xeon).", "r²SCAN stress of the doped cell in VASP (64 atoms): 850 s on 32 vCPUs (Intel Xeon).", "r²SCAN stress of the undoped cell in VASP (64 atoms): 1,333 s on 32 vCPUs (AMD EPYC).", "r²SCAN bands of the doped cell in VASP (64 atoms): 1,391 s on 32 vCPUs (Intel Xeon).", "r²SCAN bands of the undoped cell in VASP (64 atoms): 1,110 s on 32 vCPUs (AMD EPYC).", "TASK bands of the doped cell in VASP (64 atoms): 1,242 s on 32 vCPUs (Intel Xeon).", "TASK bands of the undoped cell in VASP (64 atoms): 1,050 s on 32 vCPUs (AMD EPYC).", "LAK bands of the doped cell in VASP (64 atoms): 1,100 s on 32 vCPUs (AMD EPYC).", "LAK bands of the undoped cell in VASP (64 atoms): 1,338 s on 32 vCPUs (AMD EPYC).", "HSE06 bands of the doped cell in VASP (64 atoms): 9,932 s on 32 vCPUs (AMD EPYC).", "HSE06 bands of the undoped cell in VASP (64 atoms): 7,605 s on 32 vCPUs (AMD EPYC)."]}